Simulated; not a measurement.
{"formula": "MnPt3O6", "space_group": "Cmmm", "property": "magnetocrystalline anisotropy and orbital moments", "method": {"name": "r²SCAN with spin–orbit coupling, in the projected form, by second variation", "program": "dft", "known_error": "On insulators with first-row d³ or high-spin d⁵ ions in our tests, it missed the measured anisotropy by up to 0.35 meV per magnetic atom. On eight of those in the DFT code, second variation missed by up to 0.13 meV, which was half of that crystal's measured value, and gave the wrong sign for one with a tiny anisotropy. r²SCAN has no unique form for spins that can tilt. On 60 random magnets with small cells, in the DFT code but with older PAW data and coarser k-meshes, the spin–orbit part in its multicollinear form, which we trust less, differed from the projected form's by a median of 21%, and had the other sign for 6. In the projected form, second variation came within 10% of self-consistent runs for 56 of the 58 of those that had both."}, "notes": ["Spin–orbit coupling is added to the collinear state by second variation. In r²SCAN the spin moments within atomic spheres are Mn ±4.24 μB. This calculation leaves out the U, so its moments and gap differ from the ground state's. Without spin–orbit coupling, and on a rough k-mesh, the gap is about 0.5 eV.", "With so heavy an element, second variation can be a third off a self-consistent result.", "The anisotropy is for 0 K, and includes the dipolar energy. We haven't tested the orbital moments against measurements.", "The remaining notes are on the crystal's structure and ground state.", "In our tests on oxides of divalent Mn or Ni, the gap in r²SCAN with a U was mostly too narrow, by up to 1.8 eV.", "r²SCAN+U can choose the wrong magnetic order, or give one to a crystal that really has none."], "values": {"anisotropy_constant_MJ_per_m3": 0.38, "anisotropy_energy_meV_per_magnetic_atom": 0.27, "easy_axis": "a", "hard_axis": "b", "direction_is_clear_of_the_known_error": false, "orbital_moments_μB": {"spins along a": {"Mn": 0.003}, "spins along c": {"Mn": 0.004}}}, "structure": {"cell": {"a": 7.153, "b": 10.042, "c": 3.185}, "sites": [["Mn", "2a", 0, 0, 0], ["Pt", "2b", 0.5, 0, 0], ["Pt", "4f", 0.25, 0.25, 0.5], ["O", "4j", 0, 0.1534, 0.5], ["O", "8p", 0.2102, 0.372, 0]], "relaxed_in": "r²SCAN+U (U = 1.7 eV on Mn)", "starting_structure": "a calculated one from the Materials Project"}, "ground_state": {"method": "r²SCAN+U", "program": "dft", "energy_above_hull_meV_per_atom": 0, "magnetic_order": "antiferromagnetic"}, "notes_on_the_results": {"notes": ["In the calculated order, spins are opposed in all of the Mn–Mn pairs at 3.18 Å. The real crystal's pattern can be another.", "The easiest direction comes out as a. Spins along c cost 0.271 meV per magnetic atom more, and along b, the hardest, 0.299. The barrier between the first two is K = 0.380 MJ/m³, to within about 0.006 from the k-points and their smearing. In our tests on insulators semilocal functionals have missed by as much as this K, so which direction is easiest is in some doubt.", "In meV per magnetic atom, the energy along c less that along a is made of +0.176 from spin–orbit coupling in second variation and +0.096 from the dipolar fields between the atoms (without a sample's shape). Half the change in each element's spin–orbit energy is Mn +0.100, Pt +0.055, O +0.008. That splits what two elements cause together equally between them, and would add up to the first part if second order were exact.", "Orbital moments are means over a site's atoms, projected on orthogonalised (Löwdin) atomic orbitals, in second variation, and positive where parallel to the atom's spin.", "The dipolar part is summed over the spin density of the run without spin–orbit coupling. It leaves out each atom's field on itself, taking an atom to be all the points that lie nearest to it. With touching spheres as the atoms, it would be +0.102 meV per magnetic atom, in place of +0.096.", "In its projected form, r²SCAN sees the spin density only along the direction that is being tested, so a tilt of the spins away from that direction has no exchange field.", "The finest k-mesh has 600 points, with a smearing of 0.05 eV. The directions are compared by their free energies at that smearing. The PAW data and the cutoff, of 627 eV, are the defaults of the DFT code."]}, "run_times": {"this_property": ["r²SCAN single point (20 atoms, 75 k-points, spin-polarised): 46 s on 4 vCPUs (Intel Xeon).", "NumPy and SciPy, dipolar sum over the spin density: 21 s on 4 vCPUs (Intel Xeon).", "r²SCAN single point with force-theorem magnetic anisotropy, continued from the converged state (20 atoms, 75 k-points, 600-point k-mesh for the non-self-consistent bands, spin-polarised): 10 min on 4 vCPUs (Intel Xeon).", "Together these used 45 vCPU-minutes."]}}